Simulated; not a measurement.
{"formula": "CsHgCl3", "space_group": "Pm-3m", "property": "Bader charges", "method": {"name": "r²SCAN+rVV10, with Bader's analysis of the density", "program": "our DFT code", "known_error": "In our tests on over 100 crystals, our DFT code's and VASP's mean charges of an element differed by 0.01 e in the median, and by about 0.3 e at most, in perchlorates, where our DFT code's match a calculation with all the electrons."}, "notes": ["A Bader charge is not an oxidation state: in a salt it's usually smaller, and in an alloy it also counts how the atoms share the space.", "Our own script averages the atoms' charges, and gives any maximum of the density on a bond between two like atoms of a non-metal or metalloid to those atoms.", "Electrons between the atoms, as in an electride, count as an atom's unless the density has a maximum there.", "The values leave out spin–orbit coupling.", "The remaining notes are on the crystal's structure and ground state.", "A real form can lie above another if it is made at high pressure or temperature. DFT can also misrank two forms, as r²SCAN puts rutile above anatase, and hcp Co above bcc."], "caution": "The crystal's structure or ground state is in some doubt; see the notes after the results.", "structure": {"cell": {"a": 5.281}, "sites": [["Cs", "1a", 0, 0, 0], ["Hg", "1b", 0.5, 0.5, 0.5], ["Cl", "3c", 0, 0.5, 0.5]], "relaxed_in": "r²SCAN+rVV10", "starting_structure": "a calculated one from the Materials Project"}, "values": {"mean_charges_e": {"Cs": 0.89, "Hg": 0.96, "Cl": -0.62}, "mean_basin_volumes_Å3": {"Cs": 37.9, "Hg": 19.0, "Cl": 30.2}}, "ground_state": {"method": "r²SCAN+rVV10", "program": "our DFT code", "energy_above_hull_meV_per_atom": 7, "magnetic_order": "none"}, "notes_on_the_results": {"notes": ["The remaining notes are on the crystal's structure and ground state.", "The crystal lies 7 meV per atom above another structure of this formula, one from the Materials Project in space group P3_2.", "The ground state's bands, in r²SCAN+rVV10, touch or overlap only slightly, and that functional can close a real gap."]}, "run_times": {"this_property": ["Our DFT code, r²SCAN+rVV10 single point with Bader charges (5 atoms, 686 k-points): 6 s on 4 vCPUs (AMD EPYC)."]}}